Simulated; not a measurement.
{"material": "amorphous SiO₂/largely crystalline HfO₂ with an oxide layer of 75% Po and 25% Lu", "family": "dipole layers between amorphous silica and largely crystalline hafnia", "design": {"dopant": "Lu", "codopant": "Po", "share": 75}, "added_cations_1e14_per_cm2": {"Lu": 1.81, "Po": 5.44}, "method": "Learned potentials made this structure. NEP89 quenched the two films, and PET-MAD relaxed them, and then, with every mass set to 25 u, melted the middle of the stack at 5000 K, held it at 3200 K for 4.5 ps, cooled it to 1400 K in 9 ps and then to 100 K, and relaxed it. r²SCAN at 500 eV (PAW, Γ point, dipole correction) then relaxed it for up to 12 steps, towards 0.12 eV/Å. Atoms tagged 0 stayed where the potentials put them, and those tagged 2 moved as one body. The undoped stacks' and crystalline oxides' values were calculated beforehand in the DFT code, with the same PAW files. A threshold shift is the vacuum step of a blank, which is the same stack with a layer of HfO₂, less this stack's.", "check_against_measurements": "This method missed its check: for six elements, differences between mean shifts were 0.32 V off, where 0.25 was allowed and predicting no change gives 0.44. That supports a large change's direction, and not its size. The other quantities are unchecked. No measured shift was compared for Lu. No measured shift was compared for Po.", "limits": "There is no silicon channel, gate metal or fixed charge, and the layer was put at the interface by hand. The potentials have no explicit long-range electrostatics. PET-MAD's energies favour large dipoles more than r²SCAN's do, so it probably exaggerates differences between layers. The slab's free faces can set its gap. The melt's height is fixed by an assumed volume for each oxide, which the added thickness mostly repeats.", "note": "This is one small glass. Its step scatters from glass to glass by 0.6 to 1.2 V, depending on the layer, so only the mean of many is a prediction. A state's shares are as the DFT code divides it among the atoms, and another division would give other shares.", "zero_of_the_shifts": "The blank only adds HfO₂ to HfO₂, which should shift nothing, yet its vacuum step lies 0.26 ± 0.05 V from that of the stack with no layer, for an unknown cause. So the zero of these shifts is unsure by about that much, and those from the blank were mostly more negative than the measured ones.", "threshold_shift_of_all_cells_V": {"mean": -0.796, "standard_error": 0.071, "cells": 125, "mean_from_the_stack_with_no_layer": -0.527}, "r2SCAN": {"vacuum_step_hafnia_less_silica_eV": 0.461, "slab_gap_eV": 2.395, "highest_filled_state_shares": {"Si": 0.0, "O": 0.95, "Hf": 0.05, "Po": 0.0, "Lu": 0.0}, "lowest_empty_state_shares": {"Si": 0.03, "O": 0.48, "Hf": 0.01, "Po": 0.48, "Lu": 0.0}, "threshold_shift_V": -2.553, "largest_force_left_eV_per_angstrom": 0.104, "dopants": {"Lu": {"effective_coordination_number": 5.29, "oxygen_bond_angstrom": 2.197, "share_of_its_oxygens_on_Si": 0.5, "share_of_its_oxygens_on_Hf": 0.4}, "Po": {"effective_coordination_number": 3.56, "oxygen_bond_angstrom": 2.061, "share_of_its_oxygens_on_Si": 0.17, "share_of_its_oxygens_on_Hf": 0.61}}, "Si_O_Si_bridges": 43, "oxygens_on_one_Si": 10, "O_O_bonds": 0}, "structure_from_the_learned_potentials": {"cell_angstrom": [10.5, 10.5, 30.0], "elements": "Si O Si Si Si O O O O Si O O Si O O O O O Si O O Si O O Si Si O Si O Si O O O O Si O O Si O Si O O O Si Si O Si Si Si O Si O O O Si O O O O O O O O Si O O O O O Si O O O Hf Hf Hf Hf Hf Hf O Hf O Hf O O O O O Hf Hf O O O O Hf O O O Hf O O O O O Hf O O O O Hf Hf Hf Hf O O O O O O O O Hf O Hf O O O Hf O O O O Hf O O O O Hf O Hf O O Hf O O Po O O O O Po O Po O O O O O Po O Po Lu O Lu O Po O", "tags": "11110110001110111110001100100110001001000111100100111100011001000011011112122121111121212221122221111212121121221211221111211221112211222222122211111111111111111111111", "positions_angstrom": [[8.783, 8.59, 12.297], [9.645, 9.843, 12.623], [6.074, 7.794, 11.843], [2.304, 7.291, 9.714], [8.864, 7.868, 6.6], [10.228, 2.033, 12.139], [1.678, 5.995, 10.509], [5.533, 2.681, 6.938], [7.373, 4.471, 6.298], [2.384, 2.802, 9.153], [4.331, 10.094, 10.752], [9.129, 3.728, 10.566], [5.106, 5.099, 11.974], [10.433, 10.126, 8.829], [0.821, 9.691, 15.445], [8.746, 1.185, 10.047], [8.97, 8.089, 10.735], [3.35, 1.787, 9.894], [7.907, 7.46, 9.658], [9.747, 3.645, 5.649], [7.304, 3.575, 8.742], [9.928, 2.061, 6.029], [6.187, 6.239, 12.399], [2.632, 9.704, 13.033], [4.35, 5.27, 9.058], [6.373, 3.944, 7.448], [2.41, 8.432, 10.813], [0.784, 9.171, 7.817], [3.167, 4.187, 8.939], [2.003, 5.609, 12.045], [1.265, 4.186, 12.409], [6.188, 0.344, 5.919], [8.029, 0.079, 7.764], [1.421, 7.861, 8.502], [1.197, 2.665, 11.783], [2.064, 2.247, 7.69], [4.922, 0.519, 8.272], [6.046, 2.175, 12.238], [10.311, 8.581, 6.68], [8.949, 4.845, 6.431], [3.718, 6.763, 9.137], [2.114, 3.661, 16.353], [7.165, 8.762, 12.555], [8.526, 4.487, 9.282], [4.65, 0.87, 9.86], [1.906, 10.106, 7.133], [2.13, 1.106, 6.557], [8.898, 2.257, 11.233], [5.07, 1.144, 6.772], [5.334, 5.141, 7.789], [1.896, 8.656, 16.088], [4.598, 8.159, 12.291], [5.774, 1.703, 10.701], [8.008, 5.872, 9.879], [7.746, 10.481, 6.159], [3.649, 1.097, 5.973], [9.071, 6.394, 5.925], [5.191, 4.957, 10.381], [9.916, 5.356, 15.422], [9.815, 1.931, 7.658], [0.899, 1.515, 5.558], [1.97, 9.157, 20.603], [9.45, 4.824, 7.988], [9.256, 0.728, 8.597], [8.181, 7.773, 8.085], [7.981, 8.925, 5.719], [3.569, 5.486, 12.411], [5.542, 1.285, 13.469], [8.751, 1.072, 5.442], [3.456, 9.204, 11.797], [6.43, 7.857, 10.235], [1.149, 2.908, 10.171], [0.012, 7.046, 19.135], [7.086, 9.078, 24.129], [0.218, 6.507, 17.018], [8.836, 6.494, 23.03], [5.333, 1.242, 23.028], [5.355, 2.391, 18.996], [5.334, 6.492, 23.031], [7.082, 3.262, 19.102], [7.112, 4.742, 20.422], [7.171, 6.115, 18.908], [7.251, 0.007, 20.227], [2.045, 5.978, 17.856], [1.832, 10.373, 24.499], [5.343, 0.922, 20.848], [0.089, 5.085, 22.551], [5.821, 9.988, 15.745], [0.085, 9.081, 24.13], [1.834, 6.492, 23.035], [0.081, 10.335, 22.546], [4.078, 4.098, 18.421], [10.433, 1.622, 18.306], [3.582, 10.33, 22.544], [0.085, 3.829, 24.132], [7.085, 2.355, 22.74], [1.832, 2.679, 24.555], [1.221, 8.651, 17.654], [2.068, 7.722, 19.387], [8.767, 6.326, 20.869], [1.508, 3.803, 20.197], [8.836, 7.93, 24.557], [1.792, 1.266, 20.914], [5.334, 10.371, 24.501], [8.475, 7.694, 19.198], [0.085, 7.611, 22.74], [3.454, 8.847, 16.313], [9.124, 7.791, 17.065], [8.832, 10.371, 24.504], [3.412, 4.744, 20.418], [8.836, 1.243, 23.03], [3.585, 9.078, 24.128], [3.372, 0.054, 20.424], [1.834, 7.932, 24.558], [0.841, 1.929, 14.819], [6.777, 8.471, 17.836], [7.086, 10.328, 22.544], [3.584, 7.605, 22.742], [5.066, 3.617, 20.651], [4.081, 9.058, 19.014], [8.381, 10.123, 15.925], [4.414, 10.375, 17.298], [0.084, 2.363, 22.737], [0.032, 2.145, 20.312], [1.74, 6.281, 20.93], [7.085, 7.605, 22.741], [8.831, 5.121, 24.502], [5.474, 7.352, 19.185], [10.115, 4.794, 18.076], [5.315, 1.975, 16.607], [5.334, 2.679, 24.554], [3.58, 5.078, 22.548], [0.033, 5.272, 20.299], [6.872, 8.548, 20.267], [7.082, 5.079, 22.546], [3.583, 2.356, 22.741], [5.332, 5.12, 24.504], [3.583, 3.827, 24.132], [8.836, 2.68, 24.557], [1.832, 1.244, 23.026], [3.674, 6.545, 19.556], [5.335, 7.93, 24.555], [7.084, 3.827, 24.13], [1.834, 5.122, 24.511], [3.626, 1.143, 18.739], [9.845, 5.555, 13.438], [7.685, 2.291, 12.281], [8.846, 1.142, 20.9], [9.035, 7.395, 13.439], [8.389, 2.553, 16.269], [3.642, 5.284, 16.817], [9.277, 3.732, 20.54], [2.843, 2.322, 14.973], [8.935, 9.665, 19.132], [2.234, 1.742, 12.513], [5.045, 6.648, 17.291], [2.952, 0.778, 16.18], [1.099, 6.552, 13.017], [10.265, 3.117, 16.758], [5.487, 3.678, 12.594], [6.816, 1.338, 15.362], [10.034, 10.089, 17.36], [1.513, 7.153, 15.591], [0.844, 0.138, 13.514], [6.275, 0.544, 18.545], [7.267, 8.403, 15.927], [5.579, 6.162, 20.912]]}, "structure_after_r2SCAN": {"cell_angstrom": [10.5, 10.5, 30.0], "elements": "Si O Si Si Si O O O O Si O O Si O O O O O Si O O Si O O Si Si O Si O Si O O O O Si O O Si O Si O O O Si Si O Si Si Si O Si O O O Si O O O O O O O O Si O O O O O Si O O O Hf Hf Hf Hf Hf Hf O Hf O Hf O O O O O Hf Hf O O O O Hf O O O Hf O O O O O Hf O O O O Hf Hf Hf Hf O O O O O O O O Hf O Hf O O O Hf O O O O Hf O O O O Hf O Hf O O Hf O O Po O O O O Po O Po O O O O O Po O Po Lu O Lu O Po O", "tags": "11110110001110111110001100100110001001000111100100111100011001000011011112122121111121212221122221111212121121221211221111211221112211222222122211111111111111111111111", "positions_angstrom": [[8.79, 8.608, 12.296], [9.629, 9.873, 12.663], [6.088, 7.772, 11.839], [2.292, 7.267, 9.71], [8.864, 7.868, 6.6], [10.23, 2.055, 12.146], [1.656, 5.956, 10.461], [5.533, 2.681, 6.938], [7.373, 4.471, 6.298], [2.384, 2.802, 9.153], [4.262, 10.042, 10.668], [9.154, 3.733, 10.547], [5.12, 5.075, 11.947], [10.433, 10.126, 8.829], [1.125, 9.786, 15.433], [8.756, 1.189, 10.048], [8.978, 8.131, 10.724], [3.388, 1.822, 9.887], [7.922, 7.469, 9.664], [9.747, 3.645, 5.649], [7.304, 3.575, 8.742], [9.928, 2.061, 6.029], [6.194, 6.214, 12.394], [2.682, 9.717, 13.026], [4.35, 5.27, 9.058], [6.373, 3.944, 7.448], [2.375, 8.37, 10.851], [0.784, 9.171, 7.817], [3.167, 4.187, 8.939], [2.014, 5.59, 12.0], [1.289, 4.17, 12.378], [6.188, 0.344, 5.919], [8.029, 0.079, 7.764], [1.421, 7.861, 8.502], [1.203, 2.656, 11.755], [2.064, 2.247, 7.69], [4.922, 0.519, 8.272], [6.069, 2.143, 12.286], [10.311, 8.581, 6.68], [8.949, 4.845, 6.431], [3.718, 6.763, 9.137], [2.445, 3.861, 16.041], [7.171, 8.742, 12.552], [8.526, 4.494, 9.283], [4.648, 0.854, 9.865], [1.906, 10.106, 7.133], [2.13, 1.106, 6.557], [8.911, 2.273, 11.225], [5.07, 1.144, 6.772], [5.334, 5.141, 7.789], [2.229, 8.734, 16.006], [4.6, 8.133, 12.24], [5.774, 1.619, 10.761], [8.044, 5.883, 9.894], [7.746, 10.481, 6.159], [3.649, 1.097, 5.973], [9.071, 6.394, 5.925], [5.226, 4.943, 10.354], [10.148, 5.442, 15.407], [9.815, 1.931, 7.658], [0.899, 1.515, 5.558], [2.438, 9.201, 20.544], [9.45, 4.824, 7.988], [9.256, 0.728, 8.597], [8.181, 7.773, 8.085], [7.981, 8.925, 5.719], [3.582, 5.478, 12.334], [5.687, 1.3, 13.574], [8.751, 1.072, 5.442], [3.449, 9.174, 11.776], [6.439, 7.842, 10.23], [1.131, 2.882, 10.14], [0.475, 7.071, 19.087], [7.55, 9.125, 24.101], [0.626, 6.552, 16.974], [9.3, 6.54, 23.002], [5.798, 1.289, 23.0], [5.848, 2.44, 18.959], [5.798, 6.538, 23.003], [7.548, 3.379, 19.002], [7.553, 4.793, 20.392], [7.604, 6.182, 18.883], [7.696, 0.045, 20.24], [2.496, 6.073, 17.723], [2.297, 10.42, 24.47], [5.812, 0.964, 20.818], [0.553, 5.132, 22.523], [6.218, 10.01, 15.787], [0.549, 9.127, 24.102], [2.298, 6.539, 23.006], [0.546, 10.381, 22.518], [4.501, 4.139, 18.367], [10.822, 1.674, 18.295], [4.047, 10.376, 22.516], [0.549, 3.875, 24.104], [7.55, 2.402, 22.712], [2.296, 2.725, 24.527], [1.629, 8.71, 17.599], [2.515, 7.77, 19.327], [9.229, 6.383, 20.84], [1.979, 3.874, 20.168], [9.3, 7.976, 24.529], [2.264, 1.318, 20.875], [5.798, 10.417, 24.472], [8.923, 7.732, 19.224], [0.55, 7.658, 22.712], [3.786, 8.997, 16.167], [9.535, 7.852, 17.045], [9.297, 10.418, 24.476], [3.912, 4.826, 20.412], [9.3, 1.29, 23.001], [4.049, 9.125, 24.1], [3.826, 0.106, 20.41], [2.299, 7.979, 24.53], [1.038, 1.957, 14.792], [7.241, 8.56, 17.875], [7.551, 10.375, 22.516], [4.048, 7.651, 22.714], [5.563, 3.676, 20.608], [4.512, 9.121, 18.909], [8.759, 10.204, 15.944], [4.738, 10.467, 17.242], [0.548, 2.409, 22.709], [0.483, 2.194, 20.333], [2.231, 6.349, 20.887], [7.55, 7.652, 22.713], [9.296, 5.167, 24.473], [5.914, 7.421, 19.131], [10.544, 4.831, 18.025], [5.73, 2.029, 16.61], [5.799, 2.725, 24.526], [4.045, 5.124, 22.52], [0.511, 5.323, 20.306], [7.293, 8.59, 20.263], [7.546, 5.126, 22.518], [4.048, 2.402, 22.712], [5.797, 5.166, 24.476], [4.048, 3.874, 24.103], [9.3, 2.726, 24.529], [2.296, 1.291, 22.998], [4.121, 6.578, 19.429], [5.799, 7.976, 24.526], [7.549, 3.873, 24.101], [2.299, 5.168, 24.483], [4.095, 1.215, 18.743], [9.928, 5.598, 13.47], [7.701, 2.342, 12.261], [9.3, 1.204, 20.864], [9.079, 7.397, 13.413], [8.741, 2.64, 16.189], [4.118, 5.339, 16.789], [9.742, 3.793, 20.502], [3.037, 2.311, 14.881], [9.408, 9.682, 19.171], [2.253, 1.706, 12.413], [5.516, 6.748, 17.178], [3.208, 0.998, 16.313], [1.132, 6.552, 12.966], [10.617, 3.15, 16.78], [5.46, 3.649, 12.577], [7.201, 1.358, 15.383], [10.427, 10.138, 17.381], [1.808, 7.254, 15.49], [0.896, 0.168, 13.51], [6.797, 0.633, 18.526], [7.666, 8.461, 15.988], [5.973, 6.201, 20.862]]}, "run_times": ["melt and quench of 2 cells with the learned potential PET-MAD, 64 runs (167 atoms): 2,198 to 5,566 s each on 4 vCPUs (AMD EPYC, Intel Xeon).", "r²SCAN relaxation, 126 runs (167 atoms): 464 to 2,508 s each on 16 vCPUs (AMD EPYC, Intel Xeon).", "HSE06 single point, 4 runs (167 atoms): 649 to 1,400 s each on 16 vCPUs (AMD EPYC, Intel Xeon)."]}